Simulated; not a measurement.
{"formula": "InCrAsO6", "space_group": "P4_2nm", "property": "magnetic ordering temperature, exchange couplings and magnons", "method": {"name": "r²SCAN+U (U = 1 eV on Cr) fit to collinear orders' energies, with a classical Monte Carlo", "program": "The DFT code and UppASD 6.0.2", "known_error": "On oxides and fluorides with a U it was mostly too low, and came within a quarter of the measured ordering temperature for 7 of 9 in our first test but only 1 of 11 in a second, where it gave 0.1 to 2 times the measured one, and it was far too high for a ferromagnetic iodide."}, "notes": ["The couplings are from the energies of collinear orders, with the relaxed crystal held. 14 runs were made, in cells of up to 36 atoms. The k-meshes have 50 to 100 points.", "The Curie–Weiss temperature is much rougher than an ordering temperature, and can have the wrong sign where couplings compete.", "A coupling's neighbours are the number of such pairs that an atom of its first site has, on average.", "With the same couplings, quantum spins S would have mean-field and Curie–Weiss temperatures (S + 1)/S times as large as these classical ones.", "With a U the couplings and magnons may still be too strong. Classical spins order too low, which can hide that in the temperature.", "The remaining notes are on the crystal's structure and ground state.", "r²SCAN+U can choose the wrong magnetic order, or give one to a crystal that really has none."], "values": {"curie_temperature_K": 44, "mean_field_temperature_K": 56, "curie_weiss_temperature_K": 56, "model_keeps_the_order": true, "magnon_bandwidth_meV": 22, "spin_wave_stiffness_meV_Å2": 61, "exchange_stiffness_pJ_per_m": 0.52, "mean_spins_with_what_they_induce_μB": {"Cr": 2.0}, "chief_couplings": [{"pair": "Cr–Cr", "distance_Å": 4.55, "neighbours": 4, "J_meV": 0.86}, {"pair": "Cr–Cr", "distance_Å": 5.54, "neighbours": 4, "J_meV": 1.58}, {"pair": "Cr–Cr", "distance_Å": 5.54, "neighbours": 4, "J_meV": 1.22}, {"pair": "Cr–Cr", "distance_Å": 6.43, "neighbours": 2, "J_meV": -0.1}]}, "structure": {"cell": {"a": 4.548, "c": 9.026}, "sites": [["In", "2a", 0, 0, 0], ["Cr", "2a", 0, 0, 0.3306], ["As", "2a", 0, 0, 0.6638], ["O", "4c", 0.1767, 0.1767, 0.5041], ["O", "4c", 0.2036, 0.2036, 0.8133], ["O", "4c", 0.2166, 0.2166, 0.1777]], "relaxed_in": "r²SCAN+U (U = 1 eV on Cr)", "starting_structure": "a calculated one from the Alexandria database"}, "ground_state": {"method": "r²SCAN+U", "program": "dft", "energy_above_hull_meV_per_atom": 127, "magnetic_order": "ferromagnetic"}, "notes_on_the_results": {"notes": ["They are fitted to E = −Σ J e·e over pairs of unit vectors, so a positive J favours parallel spins. There are 5 couplings, out to 9.0 Å, which take in those of longer bonds. Of the couplings, 1 is too small to tell from none, and taken as none. The fit has no separate term for 3 bonds within that reach, the shortest at 6.43 Å, so their couplings are either missing or taken in by others. The fit misses the energies by 0.03 meV per spin, where those energies span 11 meV per spin.", "All of one atom's couplings add up to: Cr +14.4 meV.", "In the model this order is stable against every small turn, so no spiral, canting or other order lies lower.", "The magnons are from linear spin-wave theory without anisotropy. Their stiffness is the geometric mean of three principal values that run from 45 to 110 meV Å².", "The remaining notes are on the crystal's structure and ground state.", "In our tests on oxides of tetravalent or pentavalent Cr, so narrow a gap in r²SCAN with a U was typically a quarter of HSE06's. So it may be several times too narrow, though the only one that we could set against measurement was too wide."]}, "run_times": {"this_property": ["r²SCAN+U single point, 2 runs (18 atoms, 100 k-points, spin-polarised): 33 to 44 s each on 4 vCPUs (Intel Xeon).", "r²SCAN+U single point, 12 runs (36 atoms, spin-polarised): from 17 s to 43 s (both of those: 60 k-points) on 16 vCPUs, summing to 6.3 min.", "UppASD, classical Heisenberg Monte Carlo temperature scan with the model's ground state and spin waves (2 spins and 14 couplings per cell, supercells of some thousands of spins): 20 s on 16 vCPUs (AMD EPYC).", "Together these used 1.9 vCPU-hours."]}}